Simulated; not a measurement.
{"formula": "Pr2Zn5Sn", "space_group": "Cmcm", "property": "Mössbauer parameters", "of": {"nucleus": "119Sn"}, "method": {"name": "r²SCAN", "program": "our DFT code", "known_error": "In our tests its isomer shifts missed 27 measured ones by 0.12 mm/s on average, and its splittings were typically a quarter off, and too large for tin(II)."}, "notes": ["The parameters are for atoms at rest. Velocities are for the γ ray of 23.87 keV. The splitting has the sign of eQVzz, for the excited level's tabulated quadrupole moment Q of −132 mb (Stone, IAEA, INDC(NDS)-0833, 2021).", "The isomer shift is against CaSnO₃ or SnO₂, from the density at the nucleus by a straight line that is fitted to the measured shifts of 27 sites. How well it ranks similar crystals hasn't been tested. Any hyperfine field from the 4f moments of Pr is left out.", "Spin–orbit coupling is left out, which can move the gradients at and beside Sn. In our tests it moved some heavy elements' by next to nothing, and Bi's in Bi₂Se₃ by over half.", "The remaining notes are on the crystal's structure and ground state.", "Pr is calculated as trivalent, with its 4f electrons held in the core, so their moment and levels are left out. Its PAW file is pslibrary's, regenerated with an added f projector that was set by agreement with VASP.", "The ground state's values with spin–orbit coupling are our DFT code's without it, plus the changes that VASP finds in r²SCAN, since our DFT code can't add it with our PAW files that hold 4f electrons in the core."], "values": {"sites": {"Sn": {"isomer_shift_mm_per_s": 1.77, "quadrupole_splitting_mm_per_s": 0.5, "Vzz_1e21_V_per_m2": -5.96, "asymmetry": 0.35, "Vzz_axis": "along a"}}}, "structure": {"cell": {"a": 4.463, "b": 16.576, "c": 9.043}, "sites": [["Pr", "4a", 0, 0, 0], ["Pr", "4c", 0, 0.2059, 0.25], ["Zn", "4c", 0, 0.3952, 0.25], ["Zn", "8f", 0, 0.1851, 0.6093], ["Zn", "8f", 0, 0.3434, 0.5145], ["Sn", "4c", 0, 0.5555, 0.25]], "relaxed_in": "r²SCAN", "starting_structure": "a measured one from the Crystallography Open Database"}, "ground_state": {"method": "r²SCAN", "program": "our DFT code", "energy_above_hull_meV_per_atom": 0, "magnetic_order_without_4f_moments": "none"}, "notes_on_the_results": {"notes": ["By Löwdin's projections, Sn's valence shell holds 1.47 s and 3.59 p electrons, of which the p orbital along the axis of Vzz holds 1.17 electrons, and the two across it 1.21 each on average. These counts move charge from anions to cations, so they compare only between sites with like neighbours, and to about 0.03 electron. In our tests an imbalance of under 0.2 electron followed the gradient poorly. In a few test crystals an s electron was worth about +3.6 mm/s of shift, and a p electron −0.4."]}, "run_times": {"this_property": ["Our DFT code, r²SCAN single point with electric field gradients, 2 runs (16 atoms): 17 s (270 k-points) and 36 s (600 k-points) on 16 vCPUs (AMD EPYC).", "Our DFT code, r²SCAN single point (16 atoms, 270 k-points): 32 s on 16 vCPUs (AMD EPYC).", "Together these used 23 vCPU-minutes."]}}